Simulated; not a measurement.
{"conductor": "Rh (fcc)", "boundary": "Σ9 (5 5 11)/(1 1 13)[1-10] asymmetric tilt boundary", "disorientation_deg": 38.9, "series": ["The resistance of grain boundaries in Rh (fcc): the misorientation of the (114) twin, on other planes through [1-10]", "The resistance of the Σ9 (5 5 11)/(1 1 13)[1-10] asymmetric tilt boundary in cubic conductors"], "method": "Landauer transmission at zero bias between two semi-infinite perfect crystals, from plane-wave PAW DFT in our DFT code, in r²SCAN, PBEsol and LAK (the meta-GGA of Lebeda, Aschebrock and Kümmel), all on one structure. The junction's potential comes from a slab of 196 atoms, with about 15 Å or more of each crystal, k-points that span 38 Å or more, a Gaussian smearing of 0.1 eV and no search for lower electronic states. Each crystal's potential comes from a bulk run of its own. The plane waves fade out smoothly around 450 eV in r²SCAN, 360 eV in PBEsol and 570 eV in LAK. The conductance per area, G, is averaged over the electrons' energies at 300 K, with the atoms at rest, and is summed over 309 inequivalent k-points in r²SCAN, which the program refined. With G₁ and G₂ the perfect crystals' ballistic conductances, the specific resistance is 1/G − (1/G₁ + 1/G₂)/2, a formula that takes the arriving electrons' directions to be randomised. 1 fΩ m² is 10⁻¹⁵ Ω m². In r²SCAN, PBEsol and LAK we left out the program's second self-consistent run, at 300 K and on refined k-points.", "structure_found_by": "The clean boundary is flat, ordered and at 0 K. 5,356 trials on interatomic potentials, ranked by the learned potential PET-MAD, proposed its forms. r²SCAN relaxed the best in a periodic bicrystal, whose boundaries are about 15 Å apart, and this is the lowest that ended soundly, or the simplest that ties with it. It was then set between two perfect crystals at r²SCAN's lattice, which were held at the offset of that bicrystal's grains, and r²SCAN relaxed the 27 Å between them again, in a slab with about 7 Å or more of each.", "tests": "On 15 ordered grain boundaries in 11 conductors, 25 Å of each crystal in the slab changed the resistance by at most 0.5%. Relaxing a region about 10 Å thicker around each of those boundaries changed its resistance by at most 2%. As a second code, SIESTA with TBtrans repeated 200 of our smaller ordered boundaries in PBEsol, on the same structures and by the same formula. Of those, 95 had a guest, and 183 were drawn at random. It gave no result on 2 more. Our DFT code's whole resistance differed from SIESTA's by a median 1.3%, and by at most 20%.", "lab_check": "This method missed its lab check. As a share of what measured polycrystals show for each boundary crossed, which is itself uncertain by up to twofold, the median resistance of clean coincidence boundaries was about 90% in Al, 20% in Cu and 20% in Ni. Against less certain measurements it was about 50% in Au and 80% in Mo. Aluminium's coherent twin resisted 9 times as much as in its one measurement, in each of two programs. Earlier studies by this method missed too, as real boundaries in bulk metals resisted more than the calculated ones.", "doubts": ["Some of these results are doubtful; see the notes after them."], "results": {"r²SCAN": {"specific_resistance_fOhm_m2": 0.398, "conductance_per_fOhm_m2": 1.214, "perfect_crystal's_ballistic_conductance_per_fOhm_m2": {"lower grain": 2.33, "upper grain": 2.37}, "percent_of_channels_reflected": {"lower grain": 47.8, "upper grain": 48.8}, "percent_that_must_reflect_for_want_of_a_channel_at_the_same_wavevector_of_this_cell": {"lower grain": 3.0, "upper grain": 5.0}, "program's_estimate_of_the_k_sum's_error_in_the_conductance_percent": 0.9}, "PBEsol": {"specific_resistance_fOhm_m2": 0.407, "conductance_per_fOhm_m2": 1.198, "perfect_crystal's_ballistic_conductance_per_fOhm_m2": {"lower grain": 2.31, "upper grain": 2.36}, "percent_of_channels_reflected": {"lower grain": 48.2, "upper grain": 49.2}, "percent_that_must_reflect_for_want_of_a_channel_at_the_same_wavevector_of_this_cell": {"lower grain": 3.0, "upper grain": 5.0}, "program's_estimate_of_the_k_sum's_error_in_the_conductance_percent": 0.8}, "LAK": {"specific_resistance_fOhm_m2": 0.386, "conductance_per_fOhm_m2": 1.24, "perfect_crystal's_ballistic_conductance_per_fOhm_m2": {"lower grain": 2.35, "upper grain": 2.4}, "percent_of_channels_reflected": {"lower grain": 47.3, "upper grain": 48.4}, "percent_that_must_reflect_for_want_of_a_channel_at_the_same_wavevector_of_this_cell": {"lower grain": 3.0, "upper grain": 5.0}, "program's_estimate_of_the_k_sum's_error_in_the_conductance_percent": 0.9}}, "range_across_methods_as_percent_of_their_mean": 5.3, "resistivity_that_one_such_boundary_across_a_line_every_10_nm_would_add_uOhm_cm": {"r²SCAN": 3.98, "PBEsol": 4.07, "LAK": 3.86}, "copper_calculated_likewise": {"boundary": "Σ9 (5 5 11)/(1 1 13)[1-10] asymmetric tilt boundary", "specific_resistance_fOhm_m2": {"r²SCAN": 0.124, "PBEsol": 0.124, "LAK": 0.128}, "this_boundary's_over_that": {"r²SCAN": 3.2, "PBEsol": 3.3, "LAK": 3.0}}, "the_boundary": {"about": "In r²SCAN, for the clean boundary in the periodic bicrystal. A bond joins atoms within 3.24 Å. An atom is disturbed if its neighbours lie, as a root mean square, over a tenth of the shortest bond from their places in either grain. The grains are distorted even in their middles, so the bicrystal's two boundaries interact. ", "lattice_constants_A": [3.801, 3.801, 3.801], "energy_J_m2": 1.195, "excess_volume_A3_per_A2": 0.16, "repeat's_area_A2": 47.2, "the_boundary's_plane_is": "no mirror or glide plane", "disturbed_atoms_per_nm2": 40.2, "net_bonds_missing_per_nm2": 10.6, "shortest_distances_A": {"bicrystal": {"Rh–Rh": 2.48}, "bulk": {"Rh–Rh": 2.69}}}, "its_electrons": {"method": "r²SCAN", "percent_reflected_at_0.15_eV_below_the_Fermi_level_at_it_and_0.15_eV_above": [49, 48, 47], "least_and_most_Bader_charge_e": {"between_the_crystals": {"Rh": [-0.03, 0.02]}, "in_the_lower_crystal": {"Rh": 0.0}}}, "structure": {"repeat_in_the_plane_A": [[2.6874, 0.0, 0.0], [1.3437, 17.5714, 0.0]], "lower_crystal": {"fills_the_heights_below_A": 0.749, "vectors_A": [[-2.6874, 0.0, 0.0], [1.3437, -17.5714, 0.0], [0.0, -6.5764, 0.2906]], "atoms_A": [["Rh", 3.359, 12.074, 6.707]]}, "atoms_between_A": [["Rh", 0.672, 3.034, 0.896], ["Rh", 2.016, 14.029, 1.194], ["Rh", 2.016, 7.456, 1.479], ["Rh", 2.016, 0.878, 1.759], ["Rh", 3.359, 11.877, 2.059], ["Rh", 0.672, 5.305, 2.343], ["Rh", 2.016, 16.298, 2.639], ["Rh", 2.016, 9.728, 2.929], ["Rh", 2.016, 3.151, 3.207], ["Rh", 3.359, 14.148, 3.518], ["Rh", 0.672, 7.578, 3.801], ["Rh", 0.672, 0.994, 4.078], ["Rh", 2.016, 11.997, 4.387], ["Rh", 2.016, 5.427, 4.669], ["Rh", 3.359, 16.416, 4.974], ["Rh", 3.359, 9.85, 5.261], ["Rh", 0.672, 3.27, 5.517], ["Rh", 2.016, 14.266, 5.845], ["Rh", 2.016, 7.697, 6.121], ["Rh", 2.016, 1.111, 6.387], ["Rh", 3.359, 12.12, 6.711], ["Rh", 0.672, 5.543, 6.989], ["Rh", 2.016, 16.529, 7.309], ["Rh", 2.016, 9.972, 7.587], ["Rh", 2.016, 3.382, 7.825], ["Rh", 3.359, 14.381, 8.184], ["Rh", 0.672, 7.814, 8.442], ["Rh", 0.672, 1.222, 8.692], ["Rh", 2.016, 12.234, 9.043], ["Rh", 2.016, 5.663, 9.307], ["Rh", 3.359, 16.644, 9.642], ["Rh", 3.359, 10.081, 9.905], ["Rh", 0.672, 3.508, 10.113], ["Rh", 2.016, 14.494, 10.515], ["Rh", 2.016, 7.925, 10.746], ["Rh", 2.016, 1.339, 10.99], ["Rh", 3.359, 12.326, 11.384], ["Rh", 0.672, 5.798, 11.66], ["Rh", 2.016, 16.79, 12.02], ["Rh", 2.016, 10.172, 12.222], ["Rh", 2.016, 3.695, 12.359], ["Rh", 3.359, 14.63, 12.839], ["Rh", 0.672, 7.982, 13.076], ["Rh", 0.672, 1.582, 13.215], ["Rh", 2.016, 12.379, 13.687], ["Rh", 2.016, 5.902, 14.12], ["Rh", 2.016, 9.503, 14.728], ["Rh", 2.016, 16.133, 14.651], ["Rh", 2.016, 3.362, 14.843], ["Rh", 2.016, 0.739, 15.249], ["Rh", 3.359, 13.97, 15.393], ["Rh", 3.359, 11.385, 15.754], ["Rh", 0.672, 7.634, 15.951], ["Rh", 0.672, 5.072, 16.369], ["Rh", 0.672, 2.418, 16.867], ["Rh", 2.016, 17.311, 17.205], ["Rh", 2.016, 14.768, 17.452], ["Rh", 2.016, 9.421, 17.6], ["Rh", 2.016, 12.174, 17.77], ["Rh", 2.016, 6.71, 18.079], ["Rh", 2.016, 4.053, 18.491], ["Rh", 2.016, 1.358, 18.879], ["Rh", 3.359, 16.28, 19.214], ["Rh", 3.359, 10.901, 19.599], ["Rh", 3.359, 13.652, 19.465], ["Rh", 0.672, 8.287, 19.803], ["Rh", 0.672, 5.627, 20.177], ["Rh", 0.672, 2.943, 20.542], ["Rh", 0.672, 0.27, 20.915], ["Rh", 2.016, 15.167, 21.22], ["Rh", 2.016, 12.463, 21.411], ["Rh", 2.016, 9.807, 21.63], ["Rh", 2.016, 7.177, 21.903], ["Rh", 2.016, 4.51, 22.251], ["Rh", 2.016, 1.839, 22.598], ["Rh", 3.359, 16.721, 22.928], ["Rh", 3.359, 14.016, 23.184], ["Rh", 3.359, 11.346, 23.43], ["Rh", 0.672, 8.699, 23.696], ["Rh", 0.672, 6.057, 23.981], ["Rh", 0.672, 3.392, 24.31], ["Rh", 0.672, 0.712, 24.628], ["Rh", 2.016, 15.585, 24.92], ["Rh", 2.016, 12.901, 25.191], ["Rh", 2.016, 10.239, 25.462], ["Rh", 2.016, 7.584, 25.746], ["Rh", 2.016, 4.929, 26.042], ["Rh", 2.016, 2.257, 26.345], ["Rh", 3.359, 17.142, 26.644], ["Rh", 3.359, 14.457, 26.927], ["Rh", 3.359, 11.786, 27.213], ["Rh", 3.359, 9.123, 27.493]], "upper_crystal": {"fills_the_heights_above_A": 27.647, "vectors_A": [[2.6874, 0.0, 0.0], [-1.3437, 17.5714, 0.0], [0.0, -2.6717, 0.2906]], "atoms_A": [["Rh", 2.016, 12.526, 21.398]]}}, "notes_on_the_results": {"doubts": ["The bicrystal in which it was searched was distorted even in its grains' middles, so thicker grains may have another form.", "An atom moved by 0.2 Å in the last relaxation, so this form differs from the bicrystal's."]}, "run_times": ["r²SCAN relaxation between two leads, in our DFT code (140 atoms): 39 s on one H100.", "r²SCAN transmission in our DFT code (196 atoms): 191 s on one H100.", "PBEsol transmission in our DFT code (196 atoms): 212 s on one H100.", "LAK transmission in our DFT code (196 atoms): 223 s on one H100."]}